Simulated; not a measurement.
{"formula": "AuAlO2", "space_group": "P6_3/mmc", "property": "phonon spectrum", "method": {"name": "harmonic phonons by finite displacements in r²SCAN", "program": "The DFT code for the forces and phonopy 4.13 for the interpolation, with our own scripts for the force constants and sums", "known_error": "In our tests of r²SCAN on insulators without moments, the highest optical frequency at Γ, without any longitudinal shift, was typically 1.3% from the measured one (91 crystals) and the entropy at 298 K 1.2% (62), with nine in ten within about 6 and 4%, but one soft polar mode was 30% too low."}, "notes": ["The force constants are from frozen waves at 8 distinct wavevectors, on a superlattice that is at least 10 Å across.", "The LO–TO splitting is from Born charges and ε∞ found by perturbation theory with r²SCAN.", "The optical frequencies at Γ are without the shift of the longitudinal modes.", "The sums over the modes are given whether or not the crystal survives to each temperature, and leave out anharmonicity and thermal expansion.", "An instability between the calculated wavevectors could be missed, as could a weak one to a uniform strain.", "The Debye temperature is that of a Debye spectrum with the same mean frequency, and can lie far from the usual one, which rests on the sound waves.", "The dispersion's lines are in the reciprocal axes of the conventional cell, and run from Γ up to the wave that doubles the primitive cell. A point with * is interpolated, which is least sure for the lowest branches, and can make a real mode imaginary. At ζ = 0 the longitudinal modes have their shift for that direction.", "The values leave out spin–orbit coupling."], "caution": "The crystal's structure or ground state is in some doubt; see the notes after the results.", "values": {"has_imaginary_modes": false, "highest_frequency_cm-1": 816, "optical_frequencies_at_gamma_cm-1": [59, 59, 68, 68, 123, 123, 150, 300, 355, 416, 416, 431, 431, 479, 479, 488, 488, 627, 715, 747, 797], "highest_longitudinal_frequency_at_gamma_cm-1": 816, "frequencies_at_zone_boundary_cm-1": {"A": [28, 28, 28, 28, 96, 96, 104, 104, 104, 104, 334, 334, 423, 423, 423, 423, 484, 484, 484, 484, 729, 729, 808, 808], "M": [85, 88, 119, 127, 146, 148, 302, 302, 317, 320, 378, 401, 438, 479, 484, 487, 519, 529, 579, 580, 630, 643, 644, 675], "L": [87, 87, 123, 123, 148, 148, 301, 301, 318, 318, 390, 390, 448, 448, 497, 497, 525, 525, 580, 580, 628, 628, 666, 666]}, "dispersion_cm-1": {"(ζ, 0, 0)": {"ζ = 0": [0, 0, 0, 59, 59, 68, 68, 123, 125, 150, 300, 355, 416, 416, 431, 431, 479, 479, 488, 591, 627, 715, 747, 797], "ζ = 1/8*": [33, 46, 62, 71, 76, 129, 137, 161, 187, 205, 289, 349, 418, 433, 434, 448, 485, 494, 539, 595, 614, 688, 710, 739], "ζ = 1/4*": [66, 72, 74, 106, 111, 133, 215, 234, 283, 323, 345, 346, 413, 431, 460, 462, 499, 509, 564, 567, 618, 621, 703, 724], "ζ = 3/8*": [80, 83, 106, 129, 134, 138, 284, 294, 298, 315, 395, 414, 441, 447, 453, 477, 514, 524, 551, 567, 622, 641, 680, 697], "ζ = 1/2": [85, 88, 119, 127, 146, 148, 302, 302, 317, 320, 378, 401, 438, 479, 484, 487, 519, 529, 579, 580, 630, 643, 644, 675]}, "(ζ, ζ, 0)": {"ζ = 0": [0, 0, 0, 59, 59, 68, 68, 123, 125, 150, 300, 355, 416, 416, 431, 431, 479, 479, 488, 591, 627, 715, 747, 797], "ζ = 1/6": [77, 80, 84, 112, 117, 131, 254, 258, 305, 335, 360, 369, 445, 448, 453, 460, 473, 480, 594, 597, 597, 612, 696, 716], "ζ = 1/4*": [102, 103, 114, 125, 131, 134, 292, 299, 370, 377, 436, 443, 444, 460, 472, 474, 482, 489, 581, 585, 611, 632, 655, 680], "ζ = 1/3": [122, 122, 122, 124, 124, 125, 290, 292, 430, 430, 447, 447, 464, 485, 486, 486, 487, 487, 559, 570, 620, 620, 650, 650], "ζ = 1/2": [85, 88, 119, 127, 146, 148, 302, 302, 317, 320, 378, 401, 438, 479, 484, 487, 519, 529, 579, 580, 630, 643, 644, 675]}, "(0, 0, ζ)": {"ζ = 0": [0, 0, 0, 59, 59, 68, 68, 123, 123, 150, 300, 361, 416, 416, 431, 431, 479, 479, 488, 488, 715, 747, 797, 816], "ζ = 1/8*": [7, 7, 25, 53, 53, 75, 75, 122, 122, 146, 303, 359, 416, 416, 430, 430, 480, 480, 488, 488, 716, 746, 798, 815], "ζ = 1/4*": [13, 13, 44, 44, 50, 85, 85, 118, 118, 134, 311, 354, 418, 418, 429, 429, 481, 481, 487, 487, 719, 741, 801, 814], "ζ = 3/8*": [20, 20, 35, 35, 73, 95, 95, 112, 112, 117, 323, 345, 420, 420, 426, 426, 482, 482, 486, 486, 723, 735, 804, 811], "ζ = 1/2": [28, 28, 28, 28, 96, 96, 104, 104, 104, 104, 334, 334, 423, 423, 423, 423, 484, 484, 484, 484, 729, 729, 808, 808]}}, "density_of_states": {"bin_width_cm-1": 50, "percent_of_modes": [1, 10, 16, 1, 2, 6, 7, 3, 12, 13, 5, 8, 8, 5, 3, 0, 0]}, "mean_frequency_cm-1": 382, "mean_frequency_by_element_cm-1": {"Au": 115, "Al": 410, "O": 501}, "debye_temperature_of_the_mean_frequency_K": 732, "widest_gap_cm-1": 0, "zero_point_energy_meV_per_atom": 71.0, "vibrational_free_energy_meV_per_atom": {"50 K": 71, "100 K": 69, "200 K": 60, "298 K": 44, "600 K": -39, "1000 K": -204}, "vibrational_entropy_J_per_K_mol_atoms": {"50 K": 1.6, "100 K": 5.1, "200 K": 12.2, "298 K": 18.7, "600 K": 33.3, "1000 K": 45.4}, "isochoric_heat_capacity_J_per_K_mol_atoms": {"50 K": 3.3, "100 K": 7.1, "200 K": 14.0, "298 K": 18.4, "600 K": 22.9, "1000 K": 24.2}, "isochoric_specific_heat_at_298_K_J_per_g_K": 0.287, "mean_on_site_force_constant_N_per_m": {"Au": 195, "Al": 296, "O": 254}, "rms_displacement_along_one_axis_at_298_K_Å": {"Au": 0.066, "Al": 0.06, "O": 0.065}, "rms_displacement_along_one_axis_at_0_K_Å": {"Au": 0.029, "Al": 0.042, "O": 0.049}, "rms_displacement_by_axis_at_298_K_Å": {"Au": {"c": 0.059, "perpendicular to c": 0.069}, "Al": {"c": 0.065, "perpendicular to c": 0.057}, "O": {"c": 0.063, "perpendicular to c": 0.065}}}, "structure": {"cell": {"a": 2.9, "c": 12.225}, "sites": [["Au", "2c", "1/3", "2/3", 0.25], ["Al", "2a", 0, 0, 0], ["O", "4f", "1/3", "2/3", 0.0771]], "relaxed_in": "r²SCAN", "starting_structure": "a calculated one from the Materials Project"}, "ground_state": {"method": "r²SCAN", "program": "dft", "energy_above_hull_meV_per_atom": 15, "magnetic_order": "none"}, "notes_on_the_results": {"notes": ["The zone's boundary is listed only where a wave doubles the cell. The softest mode there has 73% of its kinetic energy on Au, 15% on O and 13% on Al, and moves the atoms mostly perpendicular to c.", "The spectrum has no gap wider than 6 cm⁻¹.", "The remaining notes are on the crystal's structure and ground state.", "In our tests on compounds of Rh, Ir, Pd, Pt or Au with oxygen or a halogen, so narrow a gap in r²SCAN was typically 45 to 65% narrower than HSE06's, which may itself be too wide."]}, "run_times": {"this_property": ["r²SCAN single point, 7 runs (8 atoms, 432 k-points): 11 to 34 s each on 4 vCPUs (AMD EPYC), summing to 3.1 min.", "r²SCAN single point, 24 runs: from 12 s (16 atoms, 216 k-points) to 56 s (48 atoms, 72 k-points) on 16 vCPUs (AMD EPYC), summing to 11 min.", "r²SCAN DFPT permittivity and Born charges with their ground state (8 atoms, 243 k-points, further k-points of its own for the field's response): 33 s on 4 vCPUs (AMD EPYC).", "phonopy, phonon spectrum and thermal properties from given force constants (8 atoms): 2 s on 4 vCPUs (AMD EPYC).", "phonopy, phonon density of states from given force constants (8 atoms): 1 s on 4 vCPUs (AMD EPYC).", "phonopy, phonon dispersion from given force constants (8 atoms): 1 s on 4 vCPUs (AMD EPYC).", "Together these used 3.2 vCPU-hours."]}}